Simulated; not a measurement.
{"formula": "Ra2PuSnO6", "space_group": "Fm-3m", "property": "refractive index and optical absorption", "method": {"name": "r²SCAN by independent particles, moved to HSE06's gap, without excitons, local fields, phonons or spin–orbit coupling", "program": "dft", "known_error": "We have no test on magnets, and in our tests on 54 other crystals with direct gaps over 1.2 eV, it missed the refractive index measured below the gap by 3% on average."}, "notes": ["Spin–orbit coupling, which is left out, splits a partly filled f shell, and may change the gap and this spectrum markedly.", "The onsets share the error of HSE06's gap. We have no test on such magnets, and in our tests on four magnetic dioxides of actinides HSE06 missed the measured gap by 0.3 eV on average.", "The remaining notes are on the crystal's structure and ground state.", "Nearly all the compounds of Ra from which the hull is built are copies of like elements' compounds, so a missing competing phase is likelier than usual.", "A partly filled 5f shell has several states in r²SCAN, and a calculation can end in one that is up to 0.1 eV per atom above the lowest, with another gap and another ranking of the magnetic orders.", "r²SCAN puts the filled 5f levels of plutonium too high and the empty ones too low, so the real gap may be much wider than r²SCAN's, as it was by 1.5 to 2 eV in our tests of three dioxides.", "r²SCAN can choose the wrong magnetic order, or give one to a crystal that really has none."], "caution": "Some of these results are doubtful; see the notes after them.", "structure": {"cell": {"a": 8.607}, "sites": [["Ra", "8c", 0.25, 0.25, 0.25], ["Pu", "4a", 0, 0, 0], ["Sn", "4b", 0.5, 0.5, 0.5], ["O", "24e", 0.2578, 0, 0]], "relaxed_in": "r²SCAN", "starting_structure": "a guess, made by putting other elements into another crystal's structure, with its cell estimated from like compounds, by learned potentials and a fit to DFT's volumes"}, "values": {"refractive_index_at_long_wavelengths": 1.97, "electronic_permittivity": 3.87, "refractive_index_at_589_nm": 2.0, "abbe_number": 41, "onset_of_direct_absorption_at_1_per_μm_eV": 3.6, "onset_above_band_gap_eV": 0.29, "onset_of_direct_absorption_at_10_per_μm_eV": 6.23, "direct_absorption_at_589_nm_per_μm": 0, "efficiency_of_an_ideal_solar_cell_0.5_μm_thick_by_direct_absorption_percent": 0.7}, "ground_state": {"method": "r²SCAN", "program": "dft", "energy_above_hull_meV_per_atom": 0, "magnetic_order": "antiferromagnetic"}, "notes_on_the_results": {"notes": ["Every transition is moved up by 2.45 eV, which makes the least direct gap 3.36 eV, as in HSE06. The band gap in HSE06 is 3.30 eV, and without phonons nothing is absorbed between the two.", "The transition across r²SCAN's least direct gap is forbidden or nearly so: its Kane energy 2|p|²/m is under 0.01 eV. No transition at that point up to 3.0 eV higher has a mean Kane energy of 1 eV.", "Some polarisation reaches 1 per μm at 3.58 eV, but from 4.41 to 5.22 eV none does, and only at 5.53 eV do they all. In between, the strongest absorption falls back to 0.00 per μm, at 4.78 eV.", "Up to 10 eV, the mean ε₂, smoothed by 0.1 eV, has peaks of 0.60 at 4.0 eV, 3.2 at 7.9 eV and 3.6 at 9.0 eV.", "The shift exceeds the gap that it corrects, so the strength of the absorption near the edge is uncertain. Where that absorption is strong, the index is uncertain too, even at long wavelengths. In a magnet one shift for all transitions is crude, and those within an ion's own shell, which colour many such crystals, are missing. Its magnetic order, with its orbitals, has less symmetry than the given structure, and so adds to any difference between polarisations. Domains, or warmth, would average that part out. With Pu, spin–orbit coupling could lower the edge by anything from almost nothing to about 1.2 eV, and no value from this spectrum is corrected for that. If p, d or f levels of Pu form a band edge, spin–orbit coupling mixes them, which can brighten a weak or forbidden transition, though not one that parity forbids, and can shrink the spread between polarisations. r²SCAN misplaces the f levels of Pu, so the transitions from or to them are unreliable.", "The order of its spins splits polarisations that the given structure makes alike, so the spread of the onsets is unsure, and the birefringence may owe something to that order.", "A weaker band lies below the main absorption, and the onset at 1 per μm may be either's.", "The remaining notes are on the crystal's structure and ground state.", "The ground state's moments on plutonium are the spins alone, without the orbital moments that spin–orbit coupling brings. The real moments on plutonium, and their order, may be quite different, or they may vanish."]}, "run_times": {"this_property": ["HSE06 single point with band energies, 2 runs (20 atoms, 16 k-points, bands at 3 k-points, spin-polarised): 3.8 to 4.2 min each on 32 vCPUs.", "PBEsol+U single point, 2 runs (20 atoms, 16 k-points, spin-polarised): 16 to 20 s each on 4 vCPUs (Intel Xeon).", "PBEsol+U search for the lowest filling of the orbitals (20 atoms, 16 k-points, spin-polarised, light settings): 62 s on 4 vCPUs (Intel Xeon).", "r²SCAN single point with independent-particle optics, 2 runs (20 atoms, 108 k-points, spin-polarised): 37 s (1 k-point for the optics, 71 empty bands) and 28 min (110 empty bands, k·p interpolation between the k-points) on 16 vCPUs.", "Together these used 12 vCPU-hours."]}}